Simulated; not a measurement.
{"formula": "K2AgVS4", "space_group": "Fddd", "property": "an insulator's quasiparticle gap, as photoemission measures it", "method": {"name": "G₀W₀, starting from the crystal as relaxed in r²SCAN+rVV10", "program": "dft", "settings": {"start": "PBE"}, "as_run": ["G₀W₀ from PBE, by the DFT code, on the structure that r²SCAN+rVV10 relaxed in the DFT code, with the screening's full dependence on frequency and without spin–orbit coupling or phonons."], "by_quantity": ["band gap, least direct gap: G₀W₀ from PBE"], "in_general": "One step of many-body perturbation theory corrects a starting functional's band edges for screened exchange and correlation. Excitons, phonons and spin–orbit coupling, which usually lower absorption edges, are left out. Started from r²SCAN it averaged 0.1 eV above 24 simple solids' measured gaps, and started from HSE06 0.3, scattering by 0.2. From r²SCAN, shallow filled d levels left gaps too narrow, by 1.4 eV in CuCl and 0.5 in ZnO, probably partly because our basis is incomplete. The DFT code calculates the quasiparticle levels. Our own scripts extrapolate them in plane waves and k-points, interpolate the corrections onto the crystal's denser bands, and for heavy atoms may estimate spin–orbit coupling from its effect in r²SCAN.", "caveats": ["One step of GW depends on its start. From PBE it usually leaves gaps too narrow, most with shallow filled d levels, or where it more than doubles PBE's gap."]}, "notes": ["G₀W₀ from PBE, by the DFT code, on the structure that r²SCAN+rVV10 relaxed in the DFT code, with the screening's full dependence on frequency and without spin–orbit coupling or phonons."], "values": {"band_gap_by_G₀W₀_from_PBE_in_eV": 2.71, "least_direct_gap_by_G₀W₀_from_PBE_in_eV": 2.77, "excess_of_the_least_direct_gap_over_the_band_gap_by_G₀W₀_from_PBE_in_eV": 0.06}, "structure": {"origin_choice": 2, "cell": {"a": 5.765, "b": 12.811, "c": 21.943}, "sites": [["K", "16g", 0.125, 0.125, 0.443], ["Ag", "8a", 0.125, 0.125, 0.125], ["V", "8b", 0.125, 0.125, 0.625], ["S", "32h", 0.0787, 0.2733, 0.9332]], "relaxed_in": "r²SCAN+rVV10", "starting_structure": "a measured one from the Crystallography Open Database"}, "notes_on_the_results": {"notes": ["Band gap by G₀W₀: 2.71 eV, indirect, from a point near k = (0.49, 0, 0) to Γ. The least direct gap is 2.77 eV, at a point near k = (0.47, 0, 0). Other k-points, in another valley or along a flat band, lie so near an edge in energy that whether the gap is direct is too close to tell. Taken at face value, the conduction band is 0.03 eV higher at the zone-boundary point k = (0, 0, 1) than at Γ. Here k is in the reciprocal axes of the conventional cell.", "In PBE, G₀W₀'s two edge states lie 1.31 eV apart. With bare exact exchange in place of PBE's exchange and correlation they would lie 10.9 eV apart, so screening takes back 8.2 eV. The quasiparticles' weights Z are 0.73 at the top and 0.69 at the bottom.", "Convergence: 15 k-points, with the screening and the empty bands cut off at 100 eV, give an unconverged 2.99 eV. Extrapolating the mesh, from 9 and 15 points, changes that by −0.02 eV. Extrapolating the basis, by runs with harder PAW files and cutoffs of up to 260 eV on a coarser mesh, and by a remainder that is fitted to higher cutoffs in small cells, changes it by −0.27 eV. The numerical error is about ±0.07 eV, mostly from the basis."], "on_the_method": {"caveats": ["The numerical error is about ±0.07 eV, mostly from the basis."], "uncertainty_of_the_calculation": {"band gap": "0.07 eV"}}}, "run_times": {"this_calculation": ["G₀W₀@PBE quasiparticle energies with their ground state, 3 runs (16 atoms): from 96 s (3 k-points, 994 bands, 100 eV screening cutoff) to 5.7 min (3 k-points, 1,064 bands, 105 eV screening cutoff) on 4 vCPUs (AMD EPYC), summing to 13 min.", "G₀W₀@PBE quasiparticle energies with their ground state, 2 runs (16 atoms): 3.4 min (15 k-points, 994 bands, 100 eV screening cutoff) and 5.6 min (3 k-points, 2,024 bands, 165 eV screening cutoff) on 16 vCPUs.", "G₀W₀@PBE quasiparticle energies with their ground state (16 atoms, 3 k-points, 3,931 bands, 260 eV screening cutoff): 9.5 min on 60 vCPUs (AMD EPYC).", "r²SCAN+rVV10 single point with band energies (16 atoms, 32 k-points, bands at 5 k-points): 10 s on 4 vCPUs (AMD EPYC).", "r²SCAN single point, 2 runs (16 atoms): 11 s (32 k-points) and 20 s (120 k-points) on 4 vCPUs (AMD EPYC).", "r²SCAN single point with band energies (16 atoms, 32 k-points, bands at 43 k-points): 10 s on 16 vCPUs (AMD EPYC).", "r²SCAN single point with band energies, 3 runs (16 atoms, 32 k-points): from 10 s (bands at 1 k-point) to 16 s (bands at 28 k-points) on 4 vCPUs (AMD EPYC), summing to 41 s.", "r²SCAN+SOC single point with band energies (16 atoms, 32 k-points, with a search for the band edges over many further k-points): 14 s on 16 vCPUs (AMD EPYC).", "Together these used 13 vCPU-hours."]}}